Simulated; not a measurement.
{"formula": "TiCoNiPt", "space_group": "Pmmm", "property": "Bader charges", "method": {"name": "r²SCAN, with Bader's analysis of the density", "program": "our DFT code", "known_error": "In our tests on over 100 crystals, our DFT code's and VASP's mean charges of an element differed by 0.01 e in the median, and by about 0.3 e at most, in perchlorates, where our DFT code's match a calculation with all the electrons."}, "notes": ["A Bader charge is not an oxidation state: in a salt it's usually smaller, and in an alloy it also counts how the atoms share the space.", "Our own script averages the atoms' charges, and gives any maximum of the density on a bond between two like atoms of a non-metal or metalloid to those atoms.", "Electrons between the atoms, as in an electride, count as an atom's unless the density has a maximum there.", "The values leave out spin–orbit coupling.", "The remaining notes are on the crystal's structure and ground state.", "r²SCAN puts the magnetic metals Cr, Fe and Co too low in energy beside many of their compounds, so one that has been made can seem unstable, most of all where that element is among its competing phases.", "r²SCAN can give a metal moments that are too large, or that the real one lacks, and can choose the wrong order."], "structure": {"cell": {"a": 3.664, "b": 3.669, "c": 3.782}, "sites": [["Ti", "1a", 0, 0, 0], ["Co", "1f", 0.5, 0.5, 0], ["Ni", "1d", 0.5, 0, 0.5], ["Pt", "1g", 0, 0.5, 0.5]], "relaxed_in": "r²SCAN", "starting_structure": "a calculated one from the Alexandria database"}, "values": {"mean_charges_e": {"Ti": 1.53, "Co": -0.09, "Ni": -0.23, "Pt": -1.21}, "mean_basin_volumes_Å3": {"Ti": 8.8, "Co": 11.8, "Ni": 11.8, "Pt": 18.5}}, "ground_state": {"method": "r²SCAN", "program": "our DFT code", "energy_above_hull_meV_per_atom": 12, "magnetic_order": "ferromagnetic"}, "run_times": {"this_property": ["Our DFT code, r²SCAN single point with Bader charges (4 atoms, 4,056 k-points, spin-polarised): 50 s on 16 vCPUs (AMD EPYC)."]}}